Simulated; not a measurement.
{"formula": "Na2CdPtO4", "space_group": "P2/m", "property": "relaxed structure and formation energy", "method": {"name": "r²SCAN", "program": "our DFT code", "known_error": "On oxides and halides in our tests, it missed measured formation enthalpies by 0.07 eV per atom and volumes by 1% on average. Its competing phases and elements may have used any of our builds. Put on one zero, their energies agreed within 0.13 meV per atom in nine of ten, but about one magnetic run in fifty ended in another state."}, "notes": ["A learned potential took the relaxation's first steps, and DFT finished it. No distortion of lower symmetry was looked for, except any that an order of spins or orbitals brings, so the crystal may be unstable against one.", "The values with spin–orbit coupling rest on a further run, with no atom moved. All the others leave it out. In our tests on six compounds, our DFT code and VASP differed by 0.01 eV per atom on average in the coupling's effect on the formation energy.", "The hull is built from a list of measured and predicted phases of these elements, in the same method. Most of those were relaxed by a learned potential and then loosely by DFT, which in a few left the potential's cell as it was.", "In our tests the cohesive energies of 22 transition metals missed by 0.4 eV per atom on average, and a compound carries its elements' errors in proportion.", "A label such as Na1 counts that element's sites, in the structure's order.", "The formation energy is relative to bcc Na, hcp Cd, fcc Pt and O₂ molecules.", "Our list of phases has no other structure of this formula, so none was compared.", "The gap of an oxide of Zn, Cd, In or tetravalent Sn in r²SCAN is often half the real one."], "structure": {"cell": {"a": 5.622, "b": 3.185, "c": 5.725, "beta": 110.38}, "sites": [["Na", "1a", 0, 0, 0], ["Na", "1f", 0, 0.5, 0.5], ["Cd", "1e", 0.5, 0.5, 0], ["Pt", "1g", 0.5, 0, 0.5], ["O", "2m", 0.2862, 0, 0.728], ["O", "2n", 0.2948, 0.5, 0.2988]], "relaxed_in": "r²SCAN", "before_relaxation": {"source": "a calculated one from the Alexandria database", "space_group": "P2/m", "cell": {"a": 5.721, "b": 3.235, "c": 5.832, "beta": 110.65}, "sites": [["Na", "1a", 0, 0, 0], ["Na", "1f", 0, 0.5, 0.5], ["Cd", "1e", 0.5, 0.5, 0], ["Pt", "1g", 0.5, 0, 0.5], ["O", "2m", 0.2881, 0, 0.7271], ["O", "2n", 0.2956, 0.5, 0.2999]]}}, "values": {"formation_energy_eV_per_atom": -1.273, "energy_above_hull_meV_per_atom": 43, "cohesive_energy_eV_per_atom": 3.81, "band_gap_eV": 1.11, "gap_is_direct": false, "least_direct_gap_eV": 1.58, "density_g_per_cm3": 7.21, "volume_Å3_per_atom": 12.01, "magnetic_order": "none", "formation_energy_with_spin_orbit_eV_per_atom": -1.284, "band_gap_with_spin_orbit_eV": 1.19, "least_direct_gap_with_spin_orbit_eV": 1.58, "dimensions_of_bonding": 3, "is_polar": false, "nearest_neighbours_Å": {"Pt–O": 2.06, "Cd–O": 2.26, "Na–O": 2.32}, "neighbours": {"Na1": "6 O (4 at 2.50 and 2 at 2.60 Å) [NaO₆ octahedron, angles 79 to 101°]", "Na2": "6 O at 2.32 Å [NaO₆ octahedron, angles 79 to 101°]", "Cd": "6 O (4 at 2.26 and 2 at 2.37 Å) [CdO₆ octahedron, angles 77 to 103°]", "Pt": "6 O (2 at 2.06 and 4 at 2.07 Å) [PtO₆ octahedron, angles 79 to 101°]", "O1": "1 Pt at 2.06 Å, 2 Cd at 2.26 Å and 3 Na (2 at 2.32 and 1 at 2.60 Å)", "O2": "2 Pt at 2.07 Å (101° apart), 3 Na (1 at 2.32 and 2 at 2.50 Å) and 1 Cd at 2.37 Å"}, "shortest_distances_of_other_pairs_Å": {"Na–Na": 3.19, "Cd–Cd": 3.19, "Pt–Pt": 3.19, "Na–Cd": 3.23, "Na–Pt": 3.23, "Cd–Pt": 3.28}, "lowest_mixture_of_other_formulas": [{"formula": "Na2PtO3", "space_group": "Fddd", "share_of_atoms": 0.75, "formation_energy_eV_per_atom": -1.335, "structure_is_from": "the Materials Project"}, {"formula": "CdO", "space_group": "Fm-3m", "share_of_atoms": 0.25, "formation_energy_eV_per_atom": -1.257, "structure_is_from": "the Materials Project"}], "energy_above_that_mixture_meV_per_atom": 43}, "notes_on_the_results": {"notes": ["Through its 6 O, Na1 shares edges with 6 Na, 4 Cd and 2 Pt, and corners with 6 Pt. Through its 6 O, Na2 shares edges with 6 Na, 2 Cd and 4 Pt, and corners with 6 Cd. Through its 6 O, Cd shares edges with 6 Na, 2 Cd and 4 Pt, and corners with 6 Na. Through its 6 O, Pt shares edges with 6 Na, 4 Cd and 2 Pt, and corners with 6 Na.", "No moments survive from a start with parallel spins.", "The band gap is indirect, from the zone-boundary point k = (0.5, 0, 0) to the zone-boundary point k = (0.5, 0, −0.5). The least direct gap lies at the zone-boundary point k = (0.5, 0, −0.5). Here k is in the reciprocal axes of the conventional cell."]}, "run_times": {"relaxation_and_ground_state": ["The learned potential PET-MAD, first guess at the structure, which DFT may not use (8 atoms): 13 s on 4 vCPUs (Intel Xeon).", "Our DFT code, r²SCAN single point, 3 runs (8 atoms): from 7 s (54 k-points) to 19 s (384 k-points) on 4 vCPUs (Intel Xeon), summing to 34 s.", "Our DFT code, r²SCAN relaxation (8 atoms, 96 k-points, 5 steps): 15 s on 4 vCPUs (Intel Xeon).", "Our DFT code, r²SCAN single point with band energies, 3 runs (8 atoms, 96 k-points): from 8 s (bands at 10 k-points) to 13 s (bands at 185 k-points) on 4 vCPUs (Intel Xeon), summing to 31 s.", "Our DFT code, r²SCAN+SOC single point with band energies (8 atoms, 54 k-points, bands at 12 k-points): 24 s on 4 vCPUs (Intel Xeon).", "Together these used 7.8 vCPU-minutes."]}}